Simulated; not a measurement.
{"formula": "C9H14N3O10S3Sm", "space_group": "P-1", "property": "electric field gradients and quadrupole couplings", "method": {"name": "r²SCAN+rVV10", "program": "our DFT code", "known_error": "In our tests on 74 crystals, 83 quadrupole couplings of various elements lay typically 10% from the measured ones, and within 25% four times in five, though small ones can be far off."}, "notes": ["The gradients are for atoms at rest. Vzz is the tensor's principal value of largest size. A coupling is the size of eQVzz/h, for the isotope's tabulated quadrupole moment Q (Stone, IAEA, INDC(NDS)-0833, 2021). A site's number counts its element's sites in the structure's order.", "Our tests had no ²H, and no ¹⁴N in a molecule. Where water or a CH₃, NH₃ or NH₄ group turns, a measured coupling is an average, and can be far smaller.", "Any hyperfine field from the 4f moments of Sm is left out.", "The remaining notes are on the crystal's structure and ground state.", "Sm is calculated as trivalent, with its 4f electrons held in the core, so their moment and levels are left out. Its PAW file is pslibrary's, regenerated with an added f projector that was set by agreement with VASP.", "Sm's empty 4f level may really lie below the conduction band, and narrow the gap.", "The gap in r²SCAN+rVV10 is usually too narrow, unless a real 4f level lies inside it."], "caution": "Some of these results are doubtful; see the notes after them.", "structure": {"cell": {"a": 8.259, "b": 8.904, "c": 11.533, "alpha": 100.28, "beta": 99.21, "gamma": 95.28}, "sites": [["N", "2i", 0.1161, 0.0482, 0.3215], ["N", "2i", 0.1127, 0.8877, 0.5872], ["N", "2i", 0.1224, 0.1361, 0.7064], ["H", "2i", -0.0073, 0.4203, 0.728], ["H", "2i", -0.0005, 0.7932, 0.9728], ["H", "2i", 0.0713, 0.2502, 0.1618], ["H", "2i", 0.0844, 0.5159, 0.1416], ["H", "2i", 0.2171, 0.7395, 0.495], ["H", "2i", 0.2028, 0.0848, 0.098], ["H", "2i", 0.2124, 0.8397, 0.874], ["H", "2i", 0.3639, 0.2115, 0.433], ["H", "2i", 0.354, 0.3243, 0.6783], ["H", "2i", 0.3633, 0.9578, 0.8594], ["H", "2i", 0.3431, 0.6502, 0.5534], ["H", "2i", 0.3322, -0.0096, 0.0417], ["H", "2i", 0.4087, 0.4065, 0.5026], ["H", "2i", 0.4389, 0.7046, 0.3308], ["Sm", "2i", 0.4743, 0.33, 0.0866], ["C", "2i", -0.0103, 0.4002, 0.8182], ["C", "2i", 0.0299, 0.9093, 0.2786], ["C", "2i", 0.0379, 0.1453, 0.3879], ["C", "2i", 0.164, 0.4315, 0.8916], ["C", "2i", 0.1883, 0.0279, 0.6398], ["C", "2i", 0.3325, 0.3267, 0.4269], ["C", "2i", 0.3763, 0.361, 0.3121], ["C", "2i", 0.4504, 0.2523, 0.7], ["C", "2i", 0.4843, 0.2666, 0.8337], ["O", "2i", 0.0046, 0.828, 0.898], ["O", "2i", 0.2082, 0.351, 0.9675], ["O", "2i", 0.2496, 0.5446, 0.8705], ["O", "2i", 0.2686, 0.3638, 0.2221], ["O", "2i", 0.29, 0.6625, 0.4743], ["O", "2i", 0.3201, 0.0852, 0.0948], ["O", "2i", 0.3337, 0.8615, 0.8851], ["O", "2i", 0.4604, 0.5996, 0.1043], ["O", "2i", 0.4575, 0.1568, 0.8849], ["O", "2i", 0.4708, 0.6209, 0.6928], ["S", "2i", 0.1228, 0.3349, 0.4471], ["S", "2i", 0.1309, 0.7816, 0.1905], ["S", "2i", 0.3905, 0.06, 0.6171]], "relaxed_in": "r²SCAN+rVV10", "starting_structure": "a measured one from the Crystallography Open Database"}, "values": {"sites": {"N1": {"Vzz_1e21_V_per_m2": -7.95, "asymmetry": 0.28, "Vzz_axis": "at 56° to its shortest bond (to C)", "isotope": "14N", "quadrupole_coupling_size_MHz": 3.93, "highest_NQR_line_MHz": 3.22}, "N2": {"Vzz_1e21_V_per_m2": -7.13, "asymmetry": 0.36, "Vzz_axis": "at 57° to its shortest bond (to C)", "isotope": "14N", "quadrupole_coupling_size_MHz": 3.52, "highest_NQR_line_MHz": 2.96}, "N3": {"Vzz_1e21_V_per_m2": -8.0, "asymmetry": 0.26, "Vzz_axis": "at 57° to its shortest bond (to C)", "isotope": "14N", "quadrupole_coupling_size_MHz": 3.95, "highest_NQR_line_MHz": 3.22}, "H1": {"Vzz_1e21_V_per_m2": 2.72, "asymmetry": 0.06, "isotope": "2H", "quadrupole_coupling_size_MHz": 0.188, "highest_NQR_line_MHz": 0.144}, "H2": {"Vzz_1e21_V_per_m2": 3.93, "asymmetry": 0.09, "isotope": "2H", "quadrupole_coupling_size_MHz": 0.271, "highest_NQR_line_MHz": 0.21}, "H3": {"Vzz_1e21_V_per_m2": 3.44, "asymmetry": 0.11, "isotope": "2H", "quadrupole_coupling_size_MHz": 0.238, "highest_NQR_line_MHz": 0.185}, "H4": {"Vzz_1e21_V_per_m2": 2.65, "asymmetry": 0.07, "isotope": "2H", "quadrupole_coupling_size_MHz": 0.183, "highest_NQR_line_MHz": 0.141}, "H5": {"Vzz_1e21_V_per_m2": 3.65, "asymmetry": 0.11, "isotope": "2H", "quadrupole_coupling_size_MHz": 0.252, "highest_NQR_line_MHz": 0.196}, "H6": {"Vzz_1e21_V_per_m2": 3.69, "asymmetry": 0.14, "isotope": "2H", "quadrupole_coupling_size_MHz": 0.255, "highest_NQR_line_MHz": 0.2}, "H7": {"Vzz_1e21_V_per_m2": 3.22, "asymmetry": 0.12, "isotope": "2H", "quadrupole_coupling_size_MHz": 0.222, "highest_NQR_line_MHz": 0.174}, "H8": {"Vzz_1e21_V_per_m2": 2.64, "asymmetry": 0.07, "isotope": "2H", "quadrupole_coupling_size_MHz": 0.182, "highest_NQR_line_MHz": 0.14}, "H9": {"Vzz_1e21_V_per_m2": 2.67, "asymmetry": 0.07, "isotope": "2H", "quadrupole_coupling_size_MHz": 0.184, "highest_NQR_line_MHz": 0.141}, "H10": {"Vzz_1e21_V_per_m2": 3.52, "asymmetry": 0.12, "isotope": "2H", "quadrupole_coupling_size_MHz": 0.243, "highest_NQR_line_MHz": 0.189}, "H11": {"Vzz_1e21_V_per_m2": 3.63, "asymmetry": 0.13, "isotope": "2H", "quadrupole_coupling_size_MHz": 0.251, "highest_NQR_line_MHz": 0.196}, "H12": {"Vzz_1e21_V_per_m2": 3.79, "asymmetry": 0.14, "isotope": "2H", "quadrupole_coupling_size_MHz": 0.262, "highest_NQR_line_MHz": 0.205}, "H13": {"Vzz_1e21_V_per_m2": 2.77, "asymmetry": 0.07, "isotope": "2H", "quadrupole_coupling_size_MHz": 0.191, "highest_NQR_line_MHz": 0.147}, "H14": {"Vzz_1e21_V_per_m2": 2.52, "asymmetry": 0.05, "isotope": "2H", "quadrupole_coupling_size_MHz": 0.174, "highest_NQR_line_MHz": 0.133}, "Sm": {"Vzz_1e21_V_per_m2": null}, "C1": {"Vzz_1e21_V_per_m2": 2.88, "asymmetry": 0.22}, "C2": {"Vzz_1e21_V_per_m2": 2.62, "asymmetry": 0.16}, "C3": {"Vzz_1e21_V_per_m2": 2.7, "asymmetry": 0.05}, "C4": {"Vzz_1e21_V_per_m2": 3.88, "asymmetry": 0.31}, "C5": {"Vzz_1e21_V_per_m2": 2.64, "asymmetry": 0.07}, "C6": {"Vzz_1e21_V_per_m2": 2.62, "asymmetry": 0.35}, "C7": {"Vzz_1e21_V_per_m2": 4.11, "asymmetry": 0.34}, "C8": {"Vzz_1e21_V_per_m2": 2.69, "asymmetry": 0.44}, "C9": {"Vzz_1e21_V_per_m2": 4.1, "asymmetry": 0.45}, "O1": {"Vzz_1e21_V_per_m2": -12.9, "asymmetry": 0.89, "isotope": "17O", "quadrupole_coupling_size_MHz": 8.0, "highest_NQR_line_MHz": 2.15}, "O2": {"Vzz_1e21_V_per_m2": -12.2, "asymmetry": 0.67, "isotope": "17O", "quadrupole_coupling_size_MHz": 7.53, "highest_NQR_line_MHz": 2.1}, "O3": {"Vzz_1e21_V_per_m2": -12.9, "asymmetry": 0.63, "isotope": "17O", "quadrupole_coupling_size_MHz": 8.0, "highest_NQR_line_MHz": 2.25}, "O4": {"Vzz_1e21_V_per_m2": -10.9, "asymmetry": 0.7, "isotope": "17O", "quadrupole_coupling_size_MHz": 6.74, "highest_NQR_line_MHz": 1.88}, "O5": {"Vzz_1e21_V_per_m2": -13.6, "asymmetry": 0.8, "isotope": "17O", "quadrupole_coupling_size_MHz": 8.41, "highest_NQR_line_MHz": 2.3}, "O6": {"Vzz_1e21_V_per_m2": -14.6, "asymmetry": 0.72, "isotope": "17O", "quadrupole_coupling_size_MHz": 9.06, "highest_NQR_line_MHz": 2.51}, "O7": {"Vzz_1e21_V_per_m2": -13.0, "asymmetry": 0.81, "isotope": "17O", "quadrupole_coupling_size_MHz": 8.08, "highest_NQR_line_MHz": 2.2}, "O8": {"Vzz_1e21_V_per_m2": 10.6, "asymmetry": 0.94, "isotope": "17O", "quadrupole_coupling_size_MHz": 6.58, "highest_NQR_line_MHz": 1.76}, "O9": {"Vzz_1e21_V_per_m2": -11.6, "asymmetry": 0.58, "isotope": "17O", "quadrupole_coupling_size_MHz": 7.18, "highest_NQR_line_MHz": 2.04}, "O10": {"Vzz_1e21_V_per_m2": -10.7, "asymmetry": 0.74, "isotope": "17O", "quadrupole_coupling_size_MHz": 6.62, "highest_NQR_line_MHz": 1.83}, "S1": {"Vzz_1e21_V_per_m2": -20.7, "asymmetry": 0.92, "isotope": "33S", "quadrupole_coupling_size_MHz": 34.8, "highest_NQR_line_MHz": 19.7}, "S2": {"Vzz_1e21_V_per_m2": -20.5, "asymmetry": 0.91, "isotope": "33S", "quadrupole_coupling_size_MHz": 34.5, "highest_NQR_line_MHz": 19.5}, "S3": {"Vzz_1e21_V_per_m2": -20.7, "asymmetry": 0.93, "isotope": "33S", "quadrupole_coupling_size_MHz": 34.7, "highest_NQR_line_MHz": 19.7}}}, "ground_state": {"method": "r²SCAN+rVV10", "program": "our DFT code", "energy_above_hull_meV_per_atom": 144, "magnetic_order_without_4f_moments": "none"}, "notes_on_the_results": {"notes": ["In 10²¹ V/m², Vzz comes out as −4.87 (asymmetry 0.79) at Sm. That isn't given as a value, since the 4f electrons are frozen as a round shell, which leaves out their own gradient.", "By Löwdin's projections, N1's p orbital along the axis of Vzz holds 1.59 electrons, and the two across it 1.18 each on average; N2's p orbital along the axis of Vzz holds 1.57 electrons, and the two across it 1.20 each on average; N3's p orbital along the axis of Vzz holds 1.59 electrons, and the two across it 1.19 each on average. These counts move charge from anions to cations, so they compare only between sites with like neighbours, and to about 0.03 electron. In our tests such counts followed large changes of a gradient, but not always those of about 10%.", "Where the asymmetry is near 1, Vzz's sign and axis say little."]}, "run_times": {"this_property": ["Our DFT code, r²SCAN+rVV10 single point with electric field gradients (80 atoms, 60 k-points): 54 s on 16 vCPUs (AMD EPYC).", "Our DFT code, r²SCAN+rVV10 single point (80 atoms, 60 k-points): 74 s on 16 vCPUs (AMD EPYC).", "Together these used 34 vCPU-minutes."]}}